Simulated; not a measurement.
{"formula": "Ba3Hf2Se7", "space_group": "I4/mmm", "property": "refractive index and optical absorption", "method": {"name": "r²SCAN+rVV10 by independent particles, moved to HSE06's gap, without excitons, local fields, phonons or spin–orbit coupling", "program": "dft", "known_error": "In our tests on 54 crystals with direct gaps over 1.2 eV, it missed the refractive index measured below the gap by 3% on average, while Abbe numbers were about a quarter too high, and absorption near the edge was often only half the measured."}, "caution": "Some of these results are doubtful; see the notes after them.", "structure": {"cell": {"a": 5.172, "c": 26.568}, "sites": [["Ba", "2a", 0, 0, 0], ["Ba", "4e", 0, 0, 0.1804], ["Hf", "4e", 0, 0, 0.3991], ["Se", "2b", 0, 0, 0.5], ["Se", "4e", 0, 0, 0.3008], ["Se", "8g", 0, 0.5, 0.0958]], "relaxed_in": "r²SCAN+rVV10", "starting_structure": "a calculated one from the Alexandria database"}, "values": {"refractive_index_at_long_wavelengths": 2.79, "electronic_permittivity": 7.78, "refractive_index_at_589_nm": 3.37, "refractive_index_at_589_nm_by_polarisation": {"across c": 3.35, "along c": 3.42}, "birefringence_at_long_wavelengths": 0.047, "birefringence_at_589_nm": 0.072, "abbe_number": null, "onset_of_direct_absorption_at_1_per_μm_eV": 1.39, "onset_above_band_gap_eV": 0.41, "onset_of_direct_absorption_at_10_per_μm_eV": 2.29, "direct_absorption_at_589_nm_per_μm": 5.5, "efficiency_of_an_ideal_solar_cell_0.5_μm_thick_by_direct_absorption_percent": 17.8}, "ground_state": {"method": "r²SCAN+rVV10", "program": "dft", "energy_above_hull_meV_per_atom": 50, "magnetic_order": "none"}, "notes_on_the_results": {"notes": ["Every transition is moved up by 0.37 eV, which makes the least direct gap 1.34 eV, as in HSE06. The band gap in HSE06 is 0.98 eV, and without phonons nothing is absorbed between the two.", "The transition across r²SCAN+rVV10's least direct gap, at Γ, is weak: its Kane energy 2|p|²/m is 0.82 eV, as a mean over polarisations (1.2 across c and 0.00 along c). That is summed over the 3 transitions within about 0.03 eV of the lowest. The first transition at that point whose mean Kane energy is 1 eV or more lies 0.62 eV higher.", "Some polarisation reaches 1 per μm at 1.37 eV, and at 2.05 eV all of them do, a spread of 0.68 eV. By axis, it is first reached at 1.37 eV across c and 2.05 eV along c. In between, the strongest absorption falls back to 1.4 per μm, at 1.91 eV.", "Up to 8 eV, the mean ε₂, smoothed, has peaks of 9.1 at 3.4 eV and 6.3 at 7.0 eV.", "Light of 589 nm lies above the direct gap, so the index there is the real part of a complex one, which we haven't tested and which can change fast with the wavelength. The mean index rises by 0.2664 from 656 to 486 nm, for an Abbe number of 8.9, which doesn't count, since the crystal absorbs at or near those wavelengths.", "Sunlight (AM1.5G) offers 49.2 mA/cm² above the band gap of 0.98 eV, of which a film 500 nm thick on a mirror, with no reflection at its front, absorbs 28.5 by direct transitions. With only the radiative loss of a perfect absorber with that gap, a film's efficiency would be 17.8%. With so indirect a gap a real film also absorbs with a phonon's help, as silicon does, and could be far more efficient.", "Spin–orbit coupling, which is left out, narrows the least direct gap by 0.20 eV, and may move the onsets by as much. The absorption at 589 nm could then be much stronger.", "The onsets share the error of HSE06's gap. In our tests on 27 semiconductors to which it gave under 1 eV, HSE06 missed the measured gap by 0.2 eV on average.", "The remaining notes are on the crystal's structure and ground state.", "At its size, the gap in r²SCAN+rVV10 is typically 20 to 40% too narrow, by our tests, and can be under half the real one."]}, "run_times": {"this_property": ["HSE06 single point with band energies (12 atoms, 49 k-points, bands at 4 k-points): 37 s on 16 vCPUs (AMD EPYC).", "r²SCAN+rVV10 single point with independent-particle optics, 2 runs (12 atoms, 100 k-points): 44 s (1 k-point for the optics, 45 empty bands) and 33 min (88 empty bands) on 4 vCPUs.", "Together these used 2.4 vCPU-hours."]}}